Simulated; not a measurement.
{"formula": "Co2RhIr3", "space_group": "R-3m", "property": "relaxed structure and formation energy", "method": {"name": "r²SCAN", "program": "dft", "known_error": "On magnetic metals in our tests, it missed measured formation enthalpies by 0.08 eV per atom and volumes by 2% on average. Its competing phases and elements may have used any of our builds. Put on one zero, their energies agreed within 0.13 meV per atom in nine of ten, but about one magnetic run in fifty ended in another state."}, "notes": ["A learned potential took the relaxation's first steps, and DFT finished it. No distortion of lower symmetry was looked for, except any that an order of spins or orbitals brings, so the crystal may be unstable against one.", "The values with spin–orbit coupling rest on a further run, with no atom moved and the spins started along c. All the others leave it out.", "The hull is built from a list of measured and predicted phases of these elements, in the same method. Most of those were relaxed by a learned potential and then loosely by DFT, which in a few left the potential's cell as it was.", "In our tests the cohesive energies of 22 transition metals missed by 0.4 eV per atom on average, and a compound carries its elements' errors in proportion.", "The states at the Fermi level are averaged over about 0.1 eV.", "A label such as Co1 counts that element's sites, in the structure's order.", "The formation energy is relative to ferromagnetic fcc Co (lower in r²SCAN than its usual form), fcc Rh and fcc Ir.", "Our list of phases has no other structure of this formula, so none was compared.", "r²SCAN puts the magnetic metals Cr, Fe and Co too low in energy beside many of their compounds, so one that has been made can seem unstable, most of all where that element is among its competing phases. In our tests, the formation energies of CoSb, Co₂P, Zr₂Co, HfCo₂, FeGe, FeSi and Cr₃Si lay about 0.1 to 0.2 eV per atom above measured ones, but those of Pt's alloys with Cr or Fe (CrPt₃, FePt, FePt₃ and Fe₃Pt) lay about as far below.", "r²SCAN can give a metal moments that are too large, or that the real one lacks, and can choose the wrong order."], "values": {"formation_energy_eV_per_atom": 0.046, "energy_above_hull_meV_per_atom": 60, "cohesive_energy_eV_per_atom": 6.0, "band_gap_eV": 0.0, "states_at_fermi_level_per_eV_per_atom": 1.09, "unenhanced_sommerfeld_coefficient_mJ_per_K2_per_mol_of_atoms": 2.56, "density_g_per_cm3": 16.67, "volume_Å3_per_atom": 13.24, "magnetic_order": "antiferromagnetic", "kind_of_order_is_decided_in_this_method": true, "net_moment_μB_per_formula_unit": 0.0, "formation_energy_with_spin_orbit_eV_per_atom": 0.036, "band_gap_with_spin_orbit_eV": 0.0, "states_at_fermi_level_with_spin_orbit_per_eV_per_atom": 1.07, "dimensions_of_bonding": 3, "is_polar": false, "nearest_neighbours_Å": {"Co–Ir": 2.58, "Co–Rh": 2.58}, "neighbours": {"Co1": "6 Ir at 2.58 Å and 6 Co at 2.68 Å [cuboctahedron]", "Co2": "4 Ir at 2.58 Å, 2 Rh at 2.58 Å and 6 Co at 2.68 Å [cuboctahedron]", "Rh": "3 Co at 2.58 Å and 9 Ir (6 at 2.68 and 3 at 2.73 Å) [anticuboctahedron]", "Ir": "3 Co at 2.58 Å, 6 Ir (2 at 2.67, 2 at 2.69 and 2 at 2.74 Å) and 3 Rh (2 at 2.68 and 1 at 2.73 Å) [anticuboctahedron]"}, "shortest_distances_of_other_pairs_Å": {"Rh–Rh": 3.82}, "lowest_mixture_of_other_formulas": [{"formula": "RhIr2", "space_group": "Immm", "share_of_atoms": 0.417, "formation_energy_eV_per_atom": -0.027, "structure_is_from": "Alexandria"}, {"formula": "Co", "share_of_atoms": 0.333}, {"formula": "RhIr8", "space_group": "I4/mmm", "share_of_atoms": 0.25, "formation_energy_eV_per_atom": -0.012, "structure_is_from": "Alexandria"}], "energy_above_that_mixture_meV_per_atom": 60}, "structure": {"cell": {"a": 5.36, "c": 19.163}, "sites": [["Co", "3a", 0, 0, 0], ["Co", "9e", 0.5, 0, 0], ["Rh", "6c", 0, 0, 0.2253], ["Ir", "18h", 0.1662, 0.8338, 0.1079]], "relaxed_in": "r²SCAN", "before_relaxation": {"source": "a calculated one from the Alexandria database", "space_group": "R-3m", "cell": {"a": 5.395, "c": 19.236}, "sites": [["Co", "3a", 0, 0, 0], ["Co", "9e", 0.5, 0, 0], ["Rh", "6c", 0, 0, 0.2249], ["Ir", "18h", 0.1666, 0.8334, 0.1076]]}}, "run_times": {"relaxation_and_ground_state": ["The learned potential PET-OMat, first guess at the structure, which DFT may not use (12 atoms): 12 s on 4 vCPUs (AMD EPYC).", "r²SCAN single point, 7 runs (12 atoms): from 21 s (245 k-points, light settings) to 40 s (245 k-points, spin-polarised, light settings) on 4 vCPUs (Intel Xeon), summing to 3.6 min.", "r²SCAN single point, 9 runs (spin-polarised): from 11 s (12 atoms, 675 k-points) to 69 s (24 atoms, 128 k-points, light settings) on 16 vCPUs, summing to 5.2 min.", "r²SCAN relaxation, 6 runs (spin-polarised): from 12 s (24 atoms, 121 k-points, 5 steps) to 2.9 min (24 atoms, 392 k-points, 5 steps) on 16 vCPUs, summing to 6.4 min.", "r²SCAN single point (24 atoms, 121 k-points, spin-polarised, light settings): 27 s on 16 vCPUs (AMD EPYC).", "r²SCAN single point with band energies (24 atoms, 392 k-points, bands at 94 k-points, spin-polarised): 46 s on 16 vCPUs (AMD EPYC).", "r²SCAN single point with density of states (24 atoms, 100 k-points, 800-point k-mesh for the density of states, spin-polarised): 61 s on 16 vCPUs (Intel Xeon).", "r²SCAN+SOC single point with density of states (24 atoms, 100 k-points, 800-point k-mesh for the density of states): 3.3 min on 16 vCPUs (Intel Xeon).", "Together these used 4.8 vCPU-hours."]}}